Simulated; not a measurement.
{"formula": "Hf3Co4Ge2Si2", "space_group": "Immm", "property": "relaxed structure and formation energy", "method": {"name": "r²SCAN", "program": "dft", "known_error": "On magnetic metals in our tests, it missed measured formation enthalpies by 0.08 eV per atom and volumes by 2% on average. Its competing phases and elements may have used any of our builds. Put on one zero, their energies agreed within 0.13 meV per atom in nine of ten, but about one magnetic run in fifty ended in another state."}, "notes": ["A learned potential took the relaxation's first steps, and DFT finished it. No distortion of lower symmetry was looked for, except any that an order of spins or orbitals brings, so the crystal may be unstable against one.", "The values with spin–orbit coupling rest on a further run, with no atom moved and the spins started along c. All the others leave it out.", "The hull is built from a list of measured and predicted phases of these elements, in the same method. Most of those were relaxed by a learned potential and then loosely by DFT, which in a few left the potential's cell as it was.", "In our tests the cohesive energies of 22 transition metals missed by 0.4 eV per atom on average, and a compound carries its elements' errors in proportion.", "The states at the Fermi level are averaged over about 0.1 eV.", "A label such as Hf1 counts that element's sites, in the structure's order.", "Our list of phases has no other structure of this formula, so none was compared.", "r²SCAN puts the magnetic metals Cr, Fe and Co too low in energy beside many of their compounds, so one that has been made can seem unstable, most of all where that element is among its competing phases. In our tests, the formation energies of CoSb, Co₂P, Zr₂Co, HfCo₂, FeGe, FeSi and Cr₃Si lay about 0.1 to 0.2 eV per atom above measured ones, but those of Pt's alloys with Cr or Fe (CrPt₃, FePt, FePt₃ and Fe₃Pt) lay about as far below.", "r²SCAN can give a metal moments that are too large, or that the real one lacks, and can choose the wrong order."], "structure": {"cell": {"a": 3.785, "b": 6.444, "c": 12.72}, "sites": [["Hf", "2a", 0, 0, 0], ["Hf", "4j", 0.5, 0, 0.3695], ["Co", "8l", 0, 0.3025, 0.3206], ["Ge", "4h", 0, 0.2014, 0.5], ["Si", "4i", 0, 0, 0.2164]], "relaxed_in": "r²SCAN", "before_relaxation": {"source": "a calculated one from the Open Quantum Materials Database", "space_group": "Immm", "cell": {"a": 3.776, "b": 6.519, "c": 12.805}, "sites": [["Hf", "2a", 0, 0, 0], ["Hf", "4j", 0.5, 0, 0.3696], ["Co", "8l", 0, 0.3006, 0.3205], ["Ge", "4h", 0, 0.201, 0.5], ["Si", "4i", 0, 0, 0.2154]]}}, "values": {"formation_energy_eV_per_atom": -0.669, "energy_above_hull_meV_per_atom": 0, "cohesive_energy_eV_per_atom": 5.68, "band_gap_eV": 0.0, "states_at_fermi_level_per_eV_per_atom": 0.4, "unenhanced_sommerfeld_coefficient_mJ_per_K2_per_mol_of_atoms": 0.94, "density_g_per_cm3": 10.41, "volume_Å3_per_atom": 14.1, "magnetic_order": "ferromagnetic", "kind_of_order_is_decided_in_this_method": true, "net_moment_μB_per_formula_unit": 2.01, "formation_energy_with_spin_orbit_eV_per_atom": -0.669, "band_gap_with_spin_orbit_eV": 0.0, "states_at_fermi_level_with_spin_orbit_per_eV_per_atom": 0.41, "dimensions_of_bonding": 3, "is_polar": false, "nearest_neighbours_Å": {"Co–Si": 2.33, "Co–Ge": 2.37, "Hf–Ge": 2.7, "Hf–Si": 2.72}, "neighbours": {"Hf1": "4 Ge at 2.70 Å, 2 Si at 2.75 Å, 8 Co at 3.23 Å and 4 Hf at 3.62 Å", "Hf2": "2 Si at 2.72 Å, 6 Co (2 at 2.73 and 4 at 2.79 Å), 4 Ge at 2.83 Å and 3 Hf (1 at 3.32 and 2 at 3.62 Å) [2 more Si at 3.40 Å]", "Co": "3 Si (2 at 2.33 and 1 at 2.36 Å), 1 Ge at 2.37 Å, 3 Co (1 at 2.55 and 2 at 2.70 Å) and 5 Hf (1 at 2.73, 2 at 2.79 and 2 at 3.23 Å)", "Ge": "2 Co at 2.37 Å, 1 Ge at 2.60 Å and 6 Hf (2 at 2.70 and 4 at 2.83 Å)", "Si": "6 Co (4 at 2.33 and 2 at 2.36 Å) and 3 Hf (2 at 2.72 and 1 at 2.75 Å)"}, "shortest_distances_of_other_pairs_Å": {"Si–Si": 3.79, "Ge–Si": 3.83}, "lowest_mixture_of_other_formulas": [{"formula": "HfCoGe", "space_group": "Pnma", "share_of_atoms": 0.545, "formation_energy_eV_per_atom": -0.63, "structure_is_from": "the Materials Project"}, {"formula": "HfCo2Si2", "space_group": "I4/mmm", "share_of_atoms": 0.455, "formation_energy_eV_per_atom": -0.689, "structure_is_from": "the Materials Project"}], "energy_above_that_mixture_meV_per_atom": -12}, "notes_on_the_results": {"notes": ["The formation energy is relative to hcp Hf, ferromagnetic fcc Co (lower in r²SCAN than its usual form), diamond Ge and diamond Si.", "The relaxed crystal is itself among the listed phases, one from OQMD."]}, "run_times": {"relaxation_and_ground_state": ["The learned potential PET-OMat, first guess at the structure, which DFT may not use (11 atoms): 8 s on 4 vCPUs (Intel Xeon).", "r²SCAN single point, 7 runs (11 atoms): from 11 s (192 k-points, light settings) to 48 s (192 k-points, spin-polarised, light settings) on 4 vCPUs (AMD EPYC), summing to 2.9 min.", "r²SCAN single point, 17 runs (spin-polarised): from 11 s (11 atoms, 192 k-points, light settings) to 2.9 min (44 atoms, 192 k-points) on 16 vCPUs (AMD EPYC), summing to 13 min.", "r²SCAN relaxation, 5 runs (spin-polarised): from 22 s (11 atoms, 240 k-points, 6 steps) to 1.7 min (44 atoms, 72 k-points, 6 steps) on 16 vCPUs (AMD EPYC), summing to 6.2 min.", "r²SCAN single point, 2 runs (22 atoms, spin-polarised, light settings): 63 s (96 k-points) and 73 s (120 k-points) on 16 vCPUs (AMD EPYC).", "r²SCAN single point with band energies (11 atoms, 768 k-points, bands at 233 k-points, spin-polarised): 41 s on 16 vCPUs (AMD EPYC).", "r²SCAN single point with density of states (11 atoms, 135 k-points, 1,080-point k-mesh for the density of states, spin-polarised): 25 s on 16 vCPUs (AMD EPYC).", "r²SCAN+SOC single point with density of states (11 atoms, 135 k-points, 1,080-point k-mesh for the density of states): 57 s on 16 vCPUs (AMD EPYC).", "Together these used 6.4 vCPU-hours."]}}